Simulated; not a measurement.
{"formula": "Ti9Zn2Al", "space_group": "P4/mmm", "property": "optical response and colour of a metal", "method": {"name": "r²SCAN", "program": "dft", "known_error": "In our tests on 21 metals, its reflectance near 633 nm missed the measured one by 4 percentage points in the median, but by 19 to 28 in copper, TiN and AuAl₂, and in an earlier test by 38 in VN."}, "notes": ["The spectrum is that of independent particles, without local fields or spin–orbit coupling. The free electrons' damping isn't calculated, but taken as 0.1 eV. The transitions between bands are smeared by 0.1 eV, and their lifetimes, which would smooth peaks and dips, are left out.", "A reflectance is a flat surface's at normal incidence, and the colour is that of its mirror reflection in daylight. They and ε are means over polarisations. The film is free-standing and has that mean ε, and the sunlight is AM1.5G. The sphere is far smaller than the wavelength, and a value for a range is a mean over photon energy. The dip is the lowest clear local minimum from 390 to 750 nm, and its place is only rough.", "These are the figures of the magnetic order that is given, and can change much with that order. The plasma energy and colour can be far off if the moments are false.", "The lowest plasmon is taken as the first energy at which ε₁ rises through zero with an ε₂ under 2, or under 5 if that zero is sharp. The strongest peak of energy loss can lie far higher. Over 8 eV ε₁ often grazes zero, so the plasmon can be many eV wide, and another zero could have counted. Its energy hasn't been tested against measurement."], "caution": "The crystal's structure or ground state is in some doubt; see the notes after the results.", "structure": {"cell": {"a": 4.025, "c": 12.034}, "sites": [["Ti", "1a", 0, 0, 0], ["Ti", "2e", 0, 0.5, 0.5], ["Ti", "2g", 0, 0, 0.336], ["Ti", "4i", 0, 0.5, 0.1678], ["Zn", "2h", 0.5, 0.5, 0.3348], ["Al", "1c", 0.5, 0.5, 0]], "relaxed_in": "r²SCAN", "starting_structure": "a calculated one from the Alexandria database"}, "values": {"unscreened_plasma_energy_of_free_electrons_eV": 2.63, "polarisation_of_plasmon_and_onset": "none, as they are those of the mean ε", "lowest_plasmon_eV": 15.84, "interband_onset_eV": null, "reflectance_percent": {"450 nm": 51, "550 nm": 53, "633 nm": 58, "650 nm": 58}, "permittivity_at_633_nm": {"ε1": -3.6, "ε2": 21}, "dip_in_reflectance": {"wavelength_nm": 460, "reflectance_percent": 51}, "interband_ε2": {"0.5 eV": 76, "0.75 eV": 64, "1 eV": 50, "1.25 eV": 38, "1.5 eV": 29, "2 eV": 20, "3 eV": 17, "5 eV": 7.4}, "plasmonic_quality_−ε1/ε2_at_633_nm": 0.18, "colour_CIELAB": {"L*": 79, "a*": 2, "b*": 3, "C*": 3}, "sunlight_absorbed_by_an_opaque_piece_percent": 39, "daylight_through_a_10_nm_film_percent": 24, "width_of_hyperbolic_range_eV": 0.0, "absorption_of_a_small_sphere_in_water_um2_per_um3": {"400 to 700 nm": 15, "700 to 1350 nm": 4.6}, "mean_interband_ε2_from_800_to_2500_nm": 50}, "ground_state": {"method": "r²SCAN", "program": "dft", "energy_above_hull_meV_per_atom": 24, "magnetic_order": "antiferromagnetic"}, "notes_on_the_results": {"notes": ["The free electrons' plasma energy is 2.63 eV (2.6 across c and 2.7 along c). The mean ε₁ first rises through zero at 0.50 eV, but with an ε₂ of 82 that is too damped to count as a plasmon. The lowest zero that is sharp, or has little loss, is the plasmon at 15.84 eV.", "Up to 8 eV, the mean ε₂ of the transitions between bands has a local peak of 6.4 at 6.3 eV. It is already over 1 at 0.3 eV, the lowest energy that is looked at, so no onset is given. A clear window, in which it stays under 1 just above the plasmon, is looked for only where the plasmon lies under 5 eV.", "The absorption of a small sphere of it in water has no strong, clear peak between 0.5 and 5 eV, but rises to 70 μm² per μm³ by 5 eV. The sphere's plasmon needs ε₁ near −3.5 and a small ε₂.", "From 0.47 eV to 0.70 eV, ε₁ is negative for one polarisation and positive for another, and that is the widest of several such stretches. But to count as hyperbolic it has to be larger in size than ε₂ in both, and no such range is 0.05 eV wide. Within that stretch it comes nearest at 0.52 eV, where ε is 7.6 + 78i across c and −8.0 + 86i along c.", "The remaining notes are on the crystal's structure and ground state.", "DFT often gives a metal weak moments that the real one lacks, so this one's may not be real."]}, "run_times": {"this_property": ["r²SCAN single point with independent-particle optics (12 atoms, 432 k-points, 173 bands, k·p interpolation between the k-points, spin-polarised): 2.4 min on 16 vCPUs (AMD EPYC)."]}}